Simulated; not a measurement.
{"formula": "Sr2ScRhO6", "space_group": "Fm-3m", "property": "relaxed structure and formation energy", "method": {"name": "r²SCAN", "program": "dft", "known_error": "On oxides and halides in our tests, it missed measured formation enthalpies by 0.07 eV per atom and volumes by 1% on average. Its competing phases and elements may have used any of our builds. Put on one zero, their energies agreed within 0.13 meV per atom in nine of ten, but about one magnetic run in fifty ended in another state."}, "notes": ["A learned potential took the relaxation's first steps, and DFT finished it. No distortion of lower symmetry was looked for, except any that an order of spins or orbitals brings, so the crystal may be unstable against one.", "The hull is built from a list of measured and predicted phases of these elements, in the same method. Most of those were relaxed by a learned potential and then loosely by DFT, which in a few left the potential's cell as it was.", "In our tests the cohesive energies of 22 transition metals missed by 0.4 eV per atom on average, and a compound carries its elements' errors in proportion.", "The states at the Fermi level are averaged over about 0.1 eV.", "The formation energy is relative to fcc Sr (ferromagnetic in r²SCAN, unlike the real metal; the moments lower that metal by about 8 meV per Sr atom), hcp Sc (ferromagnetic in r²SCAN, unlike the real metal; the moments lower that metal by about 40 meV per Sc atom), fcc Rh and O₂ molecules.", "Our list of phases has no other structure of this formula, so none was compared.", "Without a U, r²SCAN can turn an insulating oxide or halide with moments into a metal.", "The calculation leaves out spin–orbit coupling, which is strong on Rh, and can change or remove the moments, and with them the order and any gap.", "r²SCAN can give a metal moments that are too large, or that the real one lacks, and can choose the wrong order."], "caution": "Some of these results are doubtful; see the notes after them.", "structure": {"cell": {"a": 7.968}, "sites": [["Sr", "8c", 0.25, 0.25, 0.25], ["Sc", "4a", 0, 0, 0], ["Rh", "4b", 0.5, 0.5, 0.5], ["O", "24e", 0.2571, 0, 0]], "relaxed_in": "r²SCAN", "before_relaxation": {"source": "a calculated one from the Alexandria database", "space_group": "Fm-3m", "cell": {"a": 8.063}, "sites": [["Sr", "8c", 0.25, 0.25, 0.25], ["Sc", "4a", 0, 0, 0], ["Rh", "4b", 0.5, 0.5, 0.5], ["O", "24e", 0.256, 0, 0]]}}, "values": {"formation_energy_eV_per_atom": -2.581, "energy_above_hull_meV_per_atom": 0, "cohesive_energy_eV_per_atom": 5.59, "band_gap_eV": 0.0, "states_at_fermi_level_per_eV_per_atom": 0.3, "unenhanced_sommerfeld_coefficient_mJ_per_K2_per_mol_of_atoms": 0.7, "density_g_per_cm3": 5.5, "volume_Å3_per_atom": 12.65, "magnetic_order": "ferromagnetic", "kind_of_order_is_decided_in_this_method": true, "net_moment_μB_per_formula_unit": 2.0, "dimensions_of_bonding": 3, "is_polar": false, "nearest_neighbours_Å": {"Rh–O": 1.93, "Sc–O": 2.05, "Sr–O": 2.82}, "neighbours": {"Sr": "12 O at 2.82 Å [SrO₁₂ cuboctahedron]", "Sc": "6 O at 2.05 Å [ScO₆ octahedron]", "Rh": "6 O at 1.93 Å [RhO₆ octahedron]", "O": "1 Rh at 1.93 Å, 1 Sc at 2.05 Å (Rh–O–Sc 180°) and 4 Sr at 2.82 Å"}, "shortest_distances_of_other_pairs_Å": {"Sr–Sc": 3.45, "Sr–Rh": 3.45, "Sr–Sr": 3.98, "Sc–Rh": 3.98}, "lowest_mixture_of_other_formulas": [{"formula": "Sr4ScRh2O9", "space_group": "P321", "share_of_atoms": 0.8, "formation_energy_eV_per_atom": -2.547, "structure_is_by_analogy": true}, {"formula": "Sc2O3", "space_group": "Ia-3", "share_of_atoms": 0.125, "formation_energy_eV_per_atom": -3.857, "structure_is_from": "the Materials Project"}, {"formula": "O2", "space_group": "C2/m", "share_of_atoms": 0.075, "formation_energy_eV_per_atom": -0.028, "structure_is_from": "the Materials Project"}], "energy_above_that_mixture_meV_per_atom": -59}, "notes_on_the_results": {"notes": ["Through its 12 O, Sr shares faces with 6 Sr, 4 Sc and 4 Rh, and corners with 12 Sr. Through its 6 O, Sc shares faces with 8 Sr, and corners with 6 Rh. Through its 6 O, Rh shares faces with 8 Sr, and corners with 6 Sc.", "The relaxed crystal is itself among the listed phases, one from Alexandria.", "The Rh ions lie on a symmetry axis and, by a rough count from the net moment, may have their d level partly filled. Uniform strains that split it led to no clearly lower state, but no run started from a Jahn–Teller distortion that alternates from ion to ion. So r²SCAN could have missed a gap that needs such a distortion, or an order of the orbitals or charges.", "It has no gap, as the valence and conduction bands overlap, by at least 0.69 eV."]}, "run_times": {"relaxation_and_ground_state": ["The learned potential PET-MAD, first guess at the structure, which DFT may not use (10 atoms): 14 s on 4 vCPUs (Intel Xeon).", "r²SCAN single point, 13 runs: from 5 s (10 atoms, 4×4×4 k-mesh, spin-polarised) to 20 s (20 atoms, 108 k-points, spin-polarised, light settings) on 4 vCPUs (AMD EPYC), summing to 2.1 min.", "r²SCAN single point, 3 runs (spin-polarised): from 16 s (20 atoms, 392 k-points) to 50 s (40 atoms, 256 k-points) on 16 vCPUs (AMD EPYC), summing to 90 s.", "r²SCAN relaxation, 3 runs (spin-polarised): from 9 s (10 atoms, 7×7×7 k-mesh, 4 steps) to 41 s (40 atoms, 100 k-points, 5 steps) on 16 vCPUs (AMD EPYC), summing to 88 s.", "r²SCAN single point with band energies, 2 runs (10 atoms, 1,024 k-points, spin-polarised): 11 s (bands at 72 k-points) and 15 s (bands at 199 k-points) on 16 vCPUs (AMD EPYC).", "r²SCAN single point with band energies, 3 runs (10 atoms, 1,024 k-points, spin-polarised): from 16 s (bands at 24 k-points) to 19 s (bands at 15 k-points) on 4 vCPUs (AMD EPYC), summing to 52 s.", "Together these used 67 vCPU-minutes."]}}